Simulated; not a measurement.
{"formula": "PbMoO4", "space_group": "I4_1/a", "property": "lattice thermal conductivity", "of": {"temperature_K": 600}, "method": {"name": "the phonons' Boltzmann equation with three-phonon, four-phonon and isotope scattering, and wave-like tunnelling between branches, on forces from r²SCAN", "program": "The DFT code, phono3py 4.13 and FourPhonon 1.3, with our own scripts for the force constants", "known_error": "In our tests near 300 K, some in PBEsol, crystals that were too anharmonic for this method or had imaginary modes came out at 0.3 to 4 times the measured value."}, "notes": ["Wavevectors q are in the reciprocal axes of the conventional cell.", "The vibrations are calculated without spin–orbit coupling, which can shift them with such heavy atoms.", "The remaining notes are on the crystal's structure and ground state.", "The gap in r²SCAN is typically 20 to 30% too narrow, by our tests.", "With spin–orbit coupling a gap in r²SCAN is usually too narrow, so it needn't be nearer the real one than the gap without."], "caution": "Some of these results are doubtful; see the notes after them.", "structure": {"origin_choice": 2, "cell": {"a": 5.455, "c": 12.065}, "sites": [["Pb", "4a", 0, 0.25, 0.125], ["Mo", "4b", 0, 0.25, 0.625], ["O", "16f", 0.1385, 0.0166, 0.7063]], "relaxed_in": "r²SCAN", "starting_structure": "a measured one from the Crystallography Open Database"}, "values": {"conductivity_W_per_m_K": null}, "measured": ["The measured thermal conductivity of the lattice is 1.5 W/(m K) (quoted by Farley, thesis, 1973).", "Defects scatter too, so a real sample's value tends to lie below a perfect crystal's."], "ground_state": {"method": "r²SCAN", "program": "dft", "energy_above_hull_meV_per_atom": 0, "magnetic_order": "none"}, "notes_on_the_results": {"notes": ["The conductivity isn't settled, since at 600 K the calculated widths of its phonons are on average 10.3% of their frequencies, and we trust this perturbation theory only up to 8%. Without four-phonon scattering, whose calculated rates are unsure once they are so high, the mean width would be 6.8%. The fitted force constants give no imaginary phonon.", "The solution itself came to 0.94 W/(m K), as a mean over directions. That and the figures below may be far off, and count as no values. In our tests, crystals that were too anharmonic mostly came out at 0.4 to 0.9 times their measured conductivities, but CuI at 4 times. The force constants were fitted to the forces in 118 randomly displaced supercells, with Born charges found by perturbation theory with r²SCAN.", "By direction, the solution came to 0.96 W/(m K) in the plane of a and b, and 0.91 along c.", "The heat capacity is 2.56 MJ/(m³ K). In displacements as large as classical thermal motion's, the cubic forces are 20% of the harmonic ones. The strongest bonds set that figure, which says little of a loosely held atom. Over all the modes, most of which carry little heat, the phonons' widths are on average 10.3% of their frequencies, and would be 6.8% without four-phonon scattering. Four-phonon collisions make 28% of the scattering of those that carry the heat.", "Half of the heat is carried by phonons below 54 cm⁻¹, and nine tenths below 355, in a spectrum that reaches 891 and whose widest gap runs from 387 to 748. Half is carried by free paths of over 1.3 nm, in modes that hold 2.6% of the heat capacity. Half is carried by phonons that are faster than 1.7 km/s, and half by those that live longer than 1.1 ps. These medians follow whichever modes still carry the heat, so more scattering can raise them.", "By frequency, in steps of 100 cm⁻¹ from zero, the shares of the heat are 63, 13, 6, 12, 0, 0, 0 and 3%, with 4% above 800. By branch, counted from the lowest at each wavevector, the first 6 carry 20, 17, 14, 2, 3 and 2%, and the other 30 together 41%.", "These are the 8 modes with the largest shares of the heat on this mesh of 810 wavevectors, each with its number of equivalent wavevectors, its frequency, speed and lifetime, and their joint share: branch 3 at q = (1/9, 0, 0), ×4, 27 cm⁻¹, 4.0 km/s, 4.4 ps, 3.5%; branch 1 at q = (1/9, 1/9, 0), ×4, 16 cm⁻¹, 2.4 km/s, 12 ps, 2.8%; branch 3 at q = (1/9, 0, 1/5), ×8, 34 cm⁻¹, 3.7 km/s, 2.5 ps, 2.7%; branch 1 at q = (1/9, 0, 1/5), ×8, 16 cm⁻¹, 1.7 km/s, 11 ps, 2.6%; branch 2 at q = (1/9, 0, 0), ×4, 15 cm⁻¹, 2.8 km/s, 6.3 ps, 2.4%; branch 2 at q = (1/9, 0, 1/5), ×8, 19 cm⁻¹, 2.2 km/s, 5.3 ps, 2.1%; branch 3 at q = (0, 0, 1/5), ×2, 20 cm⁻¹, 3.6 km/s, 8.4 ps, 2.0%; branch 1 at q = (1/9, 1/9, 1/5), ×8, 19 cm⁻¹, 1.8 km/s, 8.1 ps, 1.9%. The modes nearest Γ also stand for the longer waves that the mesh misses, so their shares, and those of the lowest frequencies, depend on the mesh. The four-phonon rates are sampled at random, so the lifetime and share of a mode that is scattered mostly that way can be far off.", "It would be 21% higher without four-phonon scattering, the same with one isotope of each element, and the same by relaxation times, which treat every collision as resisting the flow. Tunnelling between modes gives 51% of it, or 0.48 W/(m K), which is left out of the shares of the heat above. Our own correction for the longest sound waves, which phono3py's mesh samples poorly, gives 5% of the conductivity. In grains of 100 nm, whose walls scatter every phonon, it is 0.91 W/(m K), or 97% as much. That includes 0.48 W/(m K) of tunnelling, which was calculated again with the walls' scattering added to the modes' widths. Of the heat in those grains, tunnelling aside, half is carried below 61 cm⁻¹ and nine tenths below 359, and the lowest three branches carry 48%. With tunnelling, the conductivity within such a grain is 0.93 W/(m K) along a, 0.93 along b and 0.88 along c. Tunnelling isn't calculated again for the mean values without four-phonon scattering and with one isotope of each element, but is held at 0.48 W/(m K).", "By the fitted force constants, the lowest optical mode at Γ is 62 cm⁻¹, moving the atoms mostly perpendicular to c, with 97% of its kinetic energy on Pb; and the lowest mode of the waves that double the cell, at the zone-boundary point q = (0, 0, 1), is 41 cm⁻¹, moving the atoms mostly perpendicular to c, with 62% of its kinetic energy on Pb, 19% on O and 19% on Mo. A mode can be low because its atoms are heavy, so these shares needn't show which atom is held most loosely.", "At 600 K its phonons are strongly damped. Heat then also shifts their frequencies, which is left out, and can change the value by a third or more.", "A separate calculation of its harmonic spectrum, by frozen waves, found no imaginary mode at its own wavevectors.", "The remaining notes are on the crystal's structure and ground state.", "Learned potentials relaxed some other structures of this formula and put them higher, and DFT didn't calculate them, so one may still be lower."]}, "run_times": {"this_property": ["Drawing of randomly displaced supercells: 2 s on 4 vCPUs (AMD EPYC).", "r²SCAN single point, 78 runs: from 11 s (36 atoms, 4 k-points) to 30 s (60 atoms, 4 k-points) on 4 vCPUs (AMD EPYC), summing to 28 min.", "r²SCAN single point, 44 runs: from 7 s (60 atoms, 6 k-points) to 16 s (60 atoms, 12 k-points) on 16 vCPUs (AMD EPYC), summing to 7.3 min.", "r²SCAN DFPT permittivity and Born charges with their ground state (12 atoms, 75 k-points, further k-points of its own for the field's response): 13 s on 16 vCPUs (AMD EPYC).", "phono3py and FourPhonon, phonon Boltzmann transport with three-phonon scattering and randomly sampled four-phonon processes, after a fit of force constants to given forces (12 atoms, 810 three-phonon q-points): 3.9 min on 16 vCPUs (AMD EPYC).", "Together these used 4.9 vCPU-hours."]}}